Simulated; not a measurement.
{"series": "Crystals of Bi with 3 ligands bound by 1 C", "what_changes": "the ligands, or the crystal's form", "about": "These values are gathered from the members' own records, and the series may have further members that aren't given here. A pair of members is compared in the methods that have both. The methods disagree on it if two put it in opposite orders, each by more than any stated margin, and it's otherwise too close to tell if one is within that margin. Signs are counted likewise. A percentage is null where the mean size is within the margin. Agreement between methods doesn't show that they're right.", "quantities": [{"quantity": "the static energy of sublimation, in kJ/mol", "methods_and_checks": ["Plane-wave PAW DFT in VASP 6.6.1, at 520 eV, without spin–orbit coupling. rev-vdW-DF2 relaxed the crystal, with its cell and in its starting symmetry unless a mode at Γ proved clearly unstable, and the free molecule. r²SCAN-D4, r²SCAN+rVV10 and, in all but the dearest crystals, PBE0-D4 are single points on those structures. The compound is taken to stay this crystal and to evaporate whole: melting, other crystal forms, the loss of a ligand and decomposition weren't calculated, so a value doesn't show that it can be sublimed. In a check against measurements, rev-vdW-DF2 met our marks for enthalpies and temperatures, but missed our mark for changes between like compounds. They're mostly halides, carbonyls, cyclopentadienyls and β-diketonates, with no amide or alkoxide. Some vibrations, single points and gases' shapes were redone after its first scores. On 69 measured crystals the enthalpy's mean error was 13% in rev-vdW-DF2, 13% in r²SCAN-D4, 19% in r²SCAN+rVV10 and 11% in PBE0-D4, with biases of +8%, +3%, +17% and +3%. Part of that is the measurements', as two of one compound differ by 13% on average, in the 39 that have several. In rev-vdW-DF2 the change between 92 like pairs was off by 14 kJ/mol (81% of its mean size), with the right sign in 40 of the 53 changes of 10 kJ/mol or more. On 29, the kelvins at which a measured pressure is reached were off by 8%, 12%, 8% and 12%, in that order of methods, and the pressures by a mean 1.0, 1.6, 1.0 and 1.7 powers of ten. For the 16 metal-organics, hypothetical packings included, log10 of the calculated pressure over the measured one averaged +1.2, +1.9, +0.1 and +2.4, and 9 M(acac)3's entropies of sublimation were 12 to 20% too high, which r²SCAN+rVV10's high enthalpies offset. Hypothetical packings were off by 24% in 25 enthalpies and 15% in 6 temperatures, in rev-vdW-DF2. The worst temperature, ZrBr4's, was off by -44%."], "members": [{"member": "Bi(Me)3 (Me is [CH3-]) in P-1, COD 4081633", "rev-vdW-DF2": 48.0, "r²SCAN-D4": 46.9, "r²SCAN+rVV10": 51.5, "PBE0-D4": 51.8}, {"member": "Bi(iPr)3 (iPr is C[CH-]C) in Pc, COD 4081634", "note": "One k-point may be too few for the crystal's vibrations (its gap is 4.0 eV, and their cell has forces of up to 0.09 eV/Å), so the entropy and its lowest modes are less sure.", "rev-vdW-DF2": 82.6, "r²SCAN-D4": 75.5, "r²SCAN+rVV10": 85.5, "PBE0-D4": 74.6}], "agreement": {"margin": 2.0, "all methods": {"on_each_member's_sign": {"agree": 2, "disagree": 0}, "on_each_pair's_order": {"agree": 1, "disagree": 0}}, "r²SCAN-D4 against rev-vdW-DF2": {"on_each_member's_sign": {"agree": 2, "disagree": 0}, "on_each_pair's_order": {"agree": 1, "disagree": 0}, "mean_difference": -4.1, "mean_absolute_difference_as_percent_of_the_mean_size": 6.3, "mean_absolute_difference_in_changes_between_members_as_percent_of_their_mean_size": 17.3}, "r²SCAN+rVV10 against rev-vdW-DF2": {"on_each_member's_sign": {"agree": 2, "disagree": 0}, "on_each_pair's_order": {"agree": 1, "disagree": 0}, "mean_difference": 3.2, "mean_absolute_difference_as_percent_of_the_mean_size": 4.9, "mean_absolute_difference_in_changes_between_members_as_percent_of_their_mean_size": 1.7}, "PBE0-D4 against rev-vdW-DF2": {"on_each_member's_sign": {"agree": 2, "disagree": 0}, "on_each_pair's_order": {"agree": 1, "disagree": 0}, "mean_difference": -2.1, "mean_absolute_difference_as_percent_of_the_mean_size": 9.0, "mean_absolute_difference_in_changes_between_members_as_percent_of_their_mean_size": 34.1}}}, {"quantity": "the temperature at which the crystal's vapour pressure is 133 Pa, in K", "methods_and_checks": ["Plane-wave PAW DFT in VASP 6.6.1, at 520 eV, without spin–orbit coupling. rev-vdW-DF2 relaxed the crystal, with its cell and in its starting symmetry unless a mode at Γ proved clearly unstable, and the free molecule. r²SCAN-D4, r²SCAN+rVV10 and, in all but the dearest crystals, PBE0-D4 are single points on those structures. The compound is taken to stay this crystal and to evaporate whole: melting, other crystal forms, the loss of a ligand and decomposition weren't calculated, so a value doesn't show that it can be sublimed. Every method shares rev-vdW-DF2's harmonic vibrations. The crystal has no thermal expansion or disorder, which overstates the entropy of sublimation and the pressure. The gas is ideal, with one conformer and any mirror image. Above its melting point the real pressure is the liquid's, which is lower. In a check against measurements, rev-vdW-DF2 met our marks for enthalpies and temperatures, but missed our mark for changes between like compounds. They're mostly halides, carbonyls, cyclopentadienyls and β-diketonates, with no amide or alkoxide. Some vibrations, single points and gases' shapes were redone after its first scores. On 69 measured crystals the enthalpy's mean error was 13% in rev-vdW-DF2, 13% in r²SCAN-D4, 19% in r²SCAN+rVV10 and 11% in PBE0-D4, with biases of +8%, +3%, +17% and +3%. Part of that is the measurements', as two of one compound differ by 13% on average, in the 39 that have several. In rev-vdW-DF2 the change between 92 like pairs was off by 14 kJ/mol (81% of its mean size), with the right sign in 40 of the 53 changes of 10 kJ/mol or more. On 29, the kelvins at which a measured pressure is reached were off by 8%, 12%, 8% and 12%, in that order of methods, and the pressures by a mean 1.0, 1.6, 1.0 and 1.7 powers of ten. For the 16 metal-organics, hypothetical packings included, log10 of the calculated pressure over the measured one averaged +1.2, +1.9, +0.1 and +2.4, and 9 M(acac)3's entropies of sublimation were 12 to 20% too high, which r²SCAN+rVV10's high enthalpies offset. Hypothetical packings were off by 24% in 25 enthalpies and 15% in 6 temperatures, in rev-vdW-DF2. The worst temperature, ZrBr4's, was off by -44%."], "members": [{"member": "Bi(Me)3 (Me is [CH3-]) in P-1, COD 4081633", "rev-vdW-DF2": 202.0, "r²SCAN-D4": 197.0, "r²SCAN+rVV10": 217.0, "PBE0-D4": 219.0}, {"member": "Bi(iPr)3 (iPr is C[CH-]C) in Pc, COD 4081634", "note": "One k-point may be too few for the crystal's vibrations (its gap is 4.0 eV, and their cell has forces of up to 0.09 eV/Å), so the entropy and its lowest modes are less sure.", "rev-vdW-DF2": 296.0, "r²SCAN-D4": 270.0, "r²SCAN+rVV10": 307.0, "PBE0-D4": 267.0}], "agreement": {"margin": 5.0, "all methods": {"on_each_member's_sign": {"agree": 2, "disagree": 0}, "on_each_pair's_order": {"agree": 1, "disagree": 0}}, "r²SCAN-D4 against rev-vdW-DF2": {"on_each_member's_sign": {"agree": 2, "disagree": 0}, "on_each_pair's_order": {"agree": 1, "disagree": 0}, "mean_difference": -15.5, "mean_absolute_difference_as_percent_of_the_mean_size": 6.2, "mean_absolute_difference_in_changes_between_members_as_percent_of_their_mean_size": 22.3}, "r²SCAN+rVV10 against rev-vdW-DF2": {"on_each_member's_sign": {"agree": 2, "disagree": 0}, "on_each_pair's_order": {"agree": 1, "disagree": 0}, "mean_difference": 13.0, "mean_absolute_difference_as_percent_of_the_mean_size": 5.2, "mean_absolute_difference_in_changes_between_members_as_percent_of_their_mean_size": 4.3}, "PBE0-D4 against rev-vdW-DF2": {"on_each_member's_sign": {"agree": 2, "disagree": 0}, "on_each_pair's_order": {"agree": 1, "disagree": 0}, "mean_difference": -6.0, "mean_absolute_difference_as_percent_of_the_mean_size": 9.2, "mean_absolute_difference_in_changes_between_members_as_percent_of_their_mean_size": 48.9}}}]}